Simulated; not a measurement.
{"formula": "ZrO2", "space_group": "P2_1/c", "property": "relaxed structure and ground state", "method": {"name": "r²SCAN+D4", "program": "dft", "in_general": "The crystal is relaxed with density functional theory in a plane-wave PAW code, using r²SCAN+D4, with spin. That is r²SCAN, a meta-GGA functional, with the D4 correction for dispersion forces. DFT starts from a learned potential's guess (PET-MAD or PET-OMat) where that lies near the starting structure, and from the starting structure too where the guess goes far. A few collinear magnetic orders are tried wherever a moment survives, and the relaxation keeps the starting symmetry unless such an order lowers it. All this is at 0 K, for perfectly ordered crystals, without zero-point energy, spin–orbit coupling or a Hubbard U. D4 adds an attraction between pairs of atoms, whose strength goes by their elements, their numbers of neighbours and their estimated charges, and a term for triples. For many elements the pairs' strength can change abruptly with the number of neighbours, which put steps of up to 40 meV per atom in the energies of their measured crystals as we scaled the cells. Such steps turned up with Be, Na, Mg, K, Ca, Cr, Mn, Fe, Co, Ni, Rb, Sr, Tc, Ru, Pd, In, Sn, Cs, Ba, Eu, Re, Os, Tl and Pb, though seldom with some of them. Smaller ones, of up to about 7 meV per atom, also turned up with some of the other elements, most often Mo and W."}, "structure": {"cell": {"a": 5.14, "b": 5.223, "c": 5.31, "beta": 99.31}, "sites": [["Zr", "4e", 0.2236, 0.0417, 0.2902], ["O", "4e", 0.0509, 0.7423, 0.5211], ["O", "4e", 0.4291, 0.1632, 0.6588]], "relaxed_in": "r²SCAN+D4", "starting_structure": "a measured one from the Crystallography Open Database", "before_relaxation": {"space_group": "P2_1/c", "cell": {"a": 5.148, "b": 5.21, "c": 5.316, "beta": 99.21}, "sites": [["Zr", "4e", 0.2247, 0.0399, 0.2909], ["O", "4e", 0.051, 0.7401, 0.522], ["O", "4e", 0.432, 0.171, 0.658]]}}, "values": {"volume_Å3_per_atom": 11.72, "density_g_per_cm3": 5.82, "formation_energy_eV_per_atom": -3.797, "band_gap_eV": 4.17, "least_direct_gap_eV": 4.21, "magnetic_order": "none"}, "measured": ["Measured at 298 K: a = 5.148 Å, b = 5.210 Å, c = 5.316 Å and β = 99.21° (Suzuki-Muresan et al., Journal of Applied Crystallography, 2010; COD 2300296). The relaxed volume is 0.1% smaller. In the measured cell, the relaxed fractional coordinates put every atom within 0.05 Å of its measured place."], "notes_on_the_results": {"notes": ["Relaxed ZrO₂: space group P2_1/c, 12 atoms in the primitive cell, 11.72 Å³ per atom, 5.82 g/cm³", "Neighbours: Zr has 7 O at 2.05 to 2.26 Å. O1 has 4 Zr at 2.15 to 2.26 Å. O2 has 3 Zr (1 at 2.05, 1 at 2.06 and 1 at 2.16 Å). The shortest Zr–Zr distance is 3.34 Å.", "Formation energy: −3.797 eV per atom, from ω-Zr (space group P6/mmm; r²SCAN+D4 puts this form 13 meV per atom lower than hcp Zr) and O₂ molecules.", "Magnetism: no moments survive from a start with parallel spins.", "Band gap (r²SCAN+D4): 4.17 eV, indirect, from Γ to the zone-boundary point k = (0.5, 0, 0). The least direct gap is 4.21 eV, at a point near k = (0.45, 0, 0.14). Here k is in the reciprocal axes of the conventional cell."]}, "run_times": {"this_calculation": ["r²SCAN+D4 single point, 2 runs (12 atoms): 15 s (280 k-points) and 27 s (72 k-points, spin-polarised) on 4 vCPUs (Intel Xeon).", "r²SCAN+D4 relaxation (12 atoms, 72 k-points, 8 steps): 48 s on 4 vCPUs (Intel Xeon).", "r²SCAN+D4 single point with band energies (12 atoms, 72 k-points, bands at 147 k-points): 4 s on 16 vCPUs (AMD EPYC).", "r²SCAN+D4 single point with band energies, 2 runs (12 atoms, 72 k-points): 4 s (bands at 10 k-points) and 6 s (bands at 31 k-points) on 4 vCPUs (AMD EPYC).", "Together these used 7.7 vCPU-minutes."]}}